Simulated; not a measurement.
{"formula": "Sc6PS5", "space_group": "C2/m", "property": "electric field gradients and quadrupole couplings", "method": {"name": "r²SCAN", "program": "dft", "known_error": "In our tests on 74 crystals, 83 quadrupole couplings of various elements lay typically 10% from the measured ones, and within 25% four times in five, though small ones can be far off."}, "notes": ["The gradients are for atoms at rest. Vzz is the tensor's principal value of largest size. A coupling is the size of eQVzz/h, for the isotope's tabulated quadrupole moment Q (Stone, IAEA, INDC(NDS)-0833, 2021). A site's number counts its element's sites in the structure's order."], "caution": "Some of these results are doubtful; see the notes after them.", "values": {"sites": {"Sc1": {"Vzz_1e21_V_per_m2": -1.79, "asymmetry": 0.0, "Vzz_axis": "along its bonds to P and S", "isotope": "45Sc", "quadrupole_coupling_size_MHz": 9.5, "highest_NQR_line_MHz": 2.04}, "Sc2": {"Vzz_1e21_V_per_m2": -1.71, "asymmetry": 0.11, "Vzz_axis": "along its bonds to P and S", "isotope": "45Sc", "quadrupole_coupling_size_MHz": 9.09, "highest_NQR_line_MHz": 1.95}, "P": {"Vzz_1e21_V_per_m2": -0.11, "asymmetry": 0.53}, "S1": {"Vzz_1e21_V_per_m2": 1.01, "asymmetry": 0.22, "isotope": "33S", "quadrupole_coupling_size_MHz": 1.7, "highest_NQR_line_MHz": 0.857}, "S2": {"Vzz_1e21_V_per_m2": 0.19, "asymmetry": 0.56, "isotope": "33S", "quadrupole_coupling_size_MHz": 0.316, "highest_NQR_line_MHz": 0.166}, "S3": {"Vzz_1e21_V_per_m2": -0.65, "asymmetry": 0.07, "isotope": "33S", "quadrupole_coupling_size_MHz": 1.09, "highest_NQR_line_MHz": 0.545}}}, "structure": {"cell": {"a": 6.404, "b": 11.103, "c": 6.416, "beta": 109.43}, "sites": [["Sc", "4i", 0.2436, 0, 0.7587], ["Sc", "8j", 0.2429, 0.162, 0.2432], ["P", "2a", 0, 0, 0], ["S", "2d", 0, 0.5, 0.5], ["S", "4g", 0, 0.3333, 0], ["S", "4h", 0, 0.1686, 0.5]], "relaxed_in": "r²SCAN", "starting_structure": "a calculated one from the Alexandria database"}, "ground_state": {"method": "r²SCAN", "program": "dft", "energy_above_hull_meV_per_atom": 1, "magnetic_order": "none"}, "notes_on_the_results": {"notes": ["At P, S1, S2 and S3, a coarser mesh of k-points may change the gradient by up to a quarter, or by 0.04 × 10²¹ V/m² where it is small."]}, "run_times": {"this_property": ["r²SCAN single point with electric field gradients, 2 runs (12 atoms): 11 s (8×8×8 k-mesh) and 17 s (10×10×10 k-mesh) on 16 vCPUs (AMD EPYC)."]}}